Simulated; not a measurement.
{"series": "Hf0.5Zr0.5O2 with n Ti on cation sites, in a cell of 32 formula units, stress-free", "what_changes": "the number n", "about": "These values are gathered from the members' own records, and the series may have further members that aren't given here. A pair of members is compared in the methods that have both. The methods disagree on it if two put it in opposite orders, each by more than any stated margin, and it's otherwise too close to tell if one is within that margin. Signs are counted likewise. A percentage is null where the mean size is within the margin. Agreement between methods doesn't show that they're right.", "quantities": [{"quantity": "the monoclinic (P2₁/c) phase's energy over the polar phase's, in meV per formula unit", "methods_and_checks": ["DFT, from structures that the learned potential PET-MAD proposed. Each semilocal functional has its own relaxations, and any other method is a single point on those of r²SCAN+rVV10. The nearest checks against measurements follow, for r²SCAN+rVV10. The tetragonal phase's energy over the monoclinic's at 0 K, against the heats of that change in hot HfO2 and ZrO2: 28% too high on 2 values (mark 30%); the change is 98% off. This missed our marks. Whether the dopants with which one lab found a high remanent polarisation (Y, La, Sr, Ba, Nd, Sm and Er) favour polar over monoclinic HfO2, at 6.25%, more than those with a low one (Al, Ga, In, Mg, Co and Ni): 42 of 42 pairs go the right way. This met our marks. The order within either group wasn't tested. Which way HfO2's phases move with more Y, Sr, Ba, Mg or Ce, against experiment: 5 of 6 go the right way. This met our marks. The wrong one is Mg's."], "members": [{"member": "n = 0 (Hf16Zr16O64)", "r²SCAN+rVV10": -38.9, "r²SCAN": -55.7, "PBEsol": -56.4, "LDA": -44.2, "HSE06": -65.6}, {"member": "n = 1 (Zr16Hf15TiO64)", "r²SCAN+rVV10": -40.2, "r²SCAN": -56.7, "PBEsol": -58.0, "LDA": -45.9, "HSE06": -67.0}, {"member": "n = 2 (Hf15Zr15Ti2O64)", "r²SCAN+rVV10": -42.2, "r²SCAN": -58.4, "PBEsol": -60.0, "LDA": -48.1, "HSE06": -68.9}, {"member": "n = 3 (Zr15Hf14Ti3O64)", "r²SCAN+rVV10": -41.7, "r²SCAN": -56.0, "PBEsol": -60.1, "LDA": -49.3, "HSE06": -65.8}, {"member": "n = 4 (Hf14Zr14Ti4O64)", "r²SCAN+rVV10": -44.3, "r²SCAN": -59.0, "PBEsol": -62.4, "LDA": -51.2, "HSE06": -69.3}, {"member": "n = 6 (Hf13Zr13Ti6O64)", "r²SCAN": -65.0, "PBEsol": -70.1, "LDA": -59.2, "HSE06": -77.3}, {"member": "n = 8 (Hf12Zr12Ti8O64)", "note": "The polar phase isn't kept in r²SCAN.", "r²SCAN+rVV10": -58.2, "PBEsol": -75.9, "LDA": -65.1, "HSE06": -84.1}, {"member": "n = 12 (Ti12Hf10Zr10O64)", "note": "No value, as the polar phase relaxed to a structure nearer to the Pbcn phase."}]}, {"quantity": "the tetragonal (P4₂/nmc) phase's energy over the polar phase's, in meV per formula unit", "methods_and_checks": ["DFT, from structures that the learned potential PET-MAD proposed. Each semilocal functional has its own relaxations, and any other method is a single point on those of r²SCAN+rVV10. The nearest checks against measurements follow, for r²SCAN+rVV10. The tetragonal phase's energy over the monoclinic's at 0 K, against the heats of that change in hot HfO2 and ZrO2: 28% too high on 2 values (mark 30%); the change is 98% off. This missed our marks. Whether the dopants with which one lab found a high remanent polarisation (Y, La, Sr, Ba, Nd, Sm and Er) favour polar over monoclinic HfO2, at 6.25%, more than those with a low one (Al, Ga, In, Mg, Co and Ni): 42 of 42 pairs go the right way. This met our marks. The order within either group wasn't tested. Which way HfO2's phases move with more Y, Sr, Ba, Mg or Ce, against experiment: 5 of 6 go the right way. This met our marks. The wrong one is Mg's."], "members": [{"member": "n = 0 (Hf16Zr16O64)", "r²SCAN+rVV10": 53.9, "r²SCAN": 56.4, "PBEsol": 50.5, "LDA": 39.2, "HSE06": 54.2}, {"member": "n = 1 (Zr16Hf15TiO64)", "r²SCAN+rVV10": 46.3, "r²SCAN": 47.8, "PBEsol": 43.9, "LDA": 34.2, "HSE06": 45.1}, {"member": "n = 2 (Hf15Zr15Ti2O64)", "note": "Its own record lists a doubt. Of the Hf and Zr that could have eight bonds in the tetragonal cell, fewer keep them in r²SCAN (50%) than in r²SCAN+rVV10 (90%). So that cell has distorted there, and part of the difference between the functionals is one of structure.", "r²SCAN+rVV10": 41.5, "PBEsol": 40.2, "LDA": 34.5, "HSE06": 37.4}, {"member": "n = 3 (Zr15Hf14Ti3O64)", "r²SCAN+rVV10": 28.6, "r²SCAN": 26.2, "PBEsol": 26.4, "LDA": 26.2, "HSE06": 22.9}, {"member": "n = 4 (Hf14Zr14Ti4O64)", "note": "Its own record lists a doubt. The cell that is listed as tetragonal is so only on average. It has distorted with the cell's own period, and only 68% of the Hf and Zr that could have eight bonds keep them. An undistorted tetragonal phase would lie higher. In r²SCAN, the tetragonal phase relaxed to a structure nearer to the polar phase.", "r²SCAN+rVV10": 25.5, "PBEsol": 25.5, "LDA": 28.6, "HSE06": 14.6}, {"member": "n = 6 (Hf13Zr13Ti6O64)", "note": "Its own record lists a doubt. The cell that is listed as tetragonal is so only on average. It has distorted with the cell's own period, and only 58% of the Hf and Zr that could have eight bonds keep them. An undistorted tetragonal phase would lie higher.", "r²SCAN": 6.1, "PBEsol": 12.2, "HSE06": -1.1}, {"member": "n = 8 (Hf12Zr12Ti8O64)", "note": "No value, as the tetragonal phase distorted past our own limits for counting it as that phase."}, {"member": "n = 12 (Ti12Hf10Zr10O64)", "note": "No value, as the polar phase relaxed to a structure nearer to the Pbcn phase."}]}, {"quantity": "the polar phase's gap, in eV", "methods_and_checks": ["DFT, from structures that the learned potential PET-MAD proposed. Each semilocal functional has its own relaxations, and any other method is a single point on those of r²SCAN+rVV10. The gap counts a defect's level. The nearest checks against measurements follow. The HSE06 gap, against a film of Hf0.5Zr0.5O2: 6% too high on 1 value (mark 10%). This met our marks."], "members": [{"member": "n = 0 (Hf16Zr16O64)", "r²SCAN+rVV10": 4.58, "r²SCAN": 4.58, "PBEsol": 4.03, "LDA": 4.05, "HSE06": 5.72}, {"member": "n = 1 (Zr16Hf15TiO64)", "r²SCAN+rVV10": 3.41, "r²SCAN": 3.41, "PBEsol": 3.03, "LDA": 3.05, "HSE06": 4.69}, {"member": "n = 2 (Hf15Zr15Ti2O64)", "r²SCAN+rVV10": 3.4, "r²SCAN": 3.4, "PBEsol": 3.02, "LDA": 3.04, "HSE06": 4.68}, {"member": "n = 3 (Zr15Hf14Ti3O64)", "r²SCAN+rVV10": 3.42, "r²SCAN": 3.46, "PBEsol": 3.03, "LDA": 3.01, "HSE06": 4.7}, {"member": "n = 4 (Hf14Zr14Ti4O64)", "r²SCAN+rVV10": 3.33, "r²SCAN": 3.34, "PBEsol": 2.95, "LDA": 2.97, "HSE06": 4.6}, {"member": "n = 6 (Hf13Zr13Ti6O64)", "r²SCAN+rVV10": 3.15, "r²SCAN": 3.21, "PBEsol": 2.76, "LDA": 2.73, "HSE06": 4.39}, {"member": "n = 8 (Hf12Zr12Ti8O64)", "note": "The polar phase isn't kept in r²SCAN.", "r²SCAN+rVV10": 3.11, "PBEsol": 2.72, "LDA": 2.7, "HSE06": 4.34}, {"member": "n = 12 (Ti12Hf10Zr10O64)", "note": "No value, as the polar phase relaxed to a structure nearer to the Pbcn phase."}], "agreement": {"margin": 0.03, "all methods": {"on_each_member's_sign": {"agree": 7, "disagree": 0}, "on_each_pair's_order": {"agree": 17, "disagree": 1, "too_close_to_tell": 3}}, "PBEsol against r²SCAN+rVV10": {"on_each_member's_sign": {"agree": 7, "disagree": 0}, "on_each_pair's_order": {"agree": 18, "disagree": 0, "too_close_to_tell": 3}, "mean_difference": -0.409, "mean_absolute_difference_as_percent_of_the_mean_size": 11.7, "mean_absolute_difference_in_changes_between_members_as_percent_of_their_mean_size": 10.7}, "LDA against r²SCAN+rVV10": {"on_each_member's_sign": {"agree": 7, "disagree": 0}, "on_each_pair's_order": {"agree": 17, "disagree": 0, "too_close_to_tell": 4}, "mean_difference": -0.407, "mean_absolute_difference_as_percent_of_the_mean_size": 11.7, "mean_absolute_difference_in_changes_between_members_as_percent_of_their_mean_size": 13.5}, "HSE06 against r²SCAN+rVV10": {"on_each_member's_sign": {"agree": 7, "disagree": 0}, "on_each_pair's_order": {"agree": 18, "disagree": 0, "too_close_to_tell": 3}, "mean_difference": 1.25, "mean_absolute_difference_as_percent_of_the_mean_size": 35.7, "mean_absolute_difference_in_changes_between_members_as_percent_of_their_mean_size": 11.1}, "r²SCAN against r²SCAN+rVV10": {"on_each_member's_sign": {"agree": 6, "disagree": 0}, "on_each_pair's_order": {"agree": 12, "disagree": 0, "too_close_to_tell": 3}, "mean_difference": 0.0183, "mean_absolute_difference_as_percent_of_the_mean_size": 0.5, "mean_absolute_difference_in_changes_between_members_as_percent_of_their_mean_size": 5.8}}}, {"quantity": "the barrier to uniform reversal by the tetragonal structure, in meV per formula unit", "methods_and_checks": ["DFT, from structures that the learned potential PET-MAD proposed. Each semilocal functional has its own relaxations, and any other method is a single point on those of r²SCAN+rVV10. A barrier is its top over the starting state, so it leaves out the larger climb from any lower structure on the way. Barriers have no measured values. The nearest checks against measurements follow, for r²SCAN+rVV10. The steepest slope of a uniform reversal's energy against its polarisation, on the route where it's least, against the coercive fields along c of (111) HfO2 films with Ce, Y or Zr: 7.7 times as large on 5 values (mark 50%). This missed our marks. Films switch by nuclei and moving walls."], "members": [{"member": "n = 0 (Hf16Zr16O64)", "r²SCAN+rVV10": 62.2, "r²SCAN": 61.1, "PBEsol": 59.2, "LDA": 56.9, "HSE06": 59.4}, {"member": "n = 1 (Zr16Hf15TiO64)", "r²SCAN+rVV10": 56.2, "r²SCAN": 54.1, "PBEsol": 54.1, "LDA": 53.7, "HSE06": 51.9}, {"member": "n = 2 (Hf15Zr15Ti2O64)", "r²SCAN+rVV10": 56.7, "r²SCAN": 56.6, "PBEsol": 54.8, "LDA": 54.3, "HSE06": 50.6}, {"member": "n = 3 (Zr15Hf14Ti3O64)", "r²SCAN+rVV10": 54.1, "r²SCAN": 51.5, "PBEsol": 54.7, "LDA": 53.0, "HSE06": 48.1}, {"member": "n = 4 (Hf14Zr14Ti4O64)", "note": "Its own record lists a doubt. In r²SCAN the band by the tetragonal structure turns sharply at its highest image, which thus wasn't climbing when the band ended. So that barrier is only that image's height, and may be no saddle's.", "r²SCAN+rVV10": 51.4, "r²SCAN": 46.7, "PBEsol": 50.3, "LDA": 56.2, "HSE06": 43.6}, {"member": "n = 6 (Hf13Zr13Ti6O64)", "r²SCAN+rVV10": 47.6, "r²SCAN": 42.3, "PBEsol": 47.6, "LDA": 54.3, "HSE06": 40.0}, {"member": "n = 8 (Hf12Zr12Ti8O64)", "note": "The polar phase isn't kept in r²SCAN.", "r²SCAN+rVV10": 38.5, "PBEsol": 40.0, "LDA": 50.3, "HSE06": 26.3}, {"member": "n = 12 (Ti12Hf10Zr10O64)", "note": "No value, as the polar phase relaxed to a structure nearer to the Pbcn phase."}], "agreement": {"margin": 2.0, "all methods": {"on_each_member's_sign": {"agree": 7, "disagree": 0}, "on_each_pair's_order": {"agree": 10, "disagree": 2, "too_close_to_tell": 9}}, "PBEsol against r²SCAN+rVV10": {"on_each_member's_sign": {"agree": 7, "disagree": 0}, "on_each_pair's_order": {"agree": 18, "disagree": 0, "too_close_to_tell": 3}, "mean_difference": -0.857, "mean_absolute_difference_as_percent_of_the_mean_size": 2.8, "mean_absolute_difference_in_changes_between_members_as_percent_of_their_mean_size": 22.1}, "LDA against r²SCAN+rVV10": {"on_each_member's_sign": {"agree": 7, "disagree": 0}, "on_each_pair's_order": {"agree": 10, "disagree": 2, "too_close_to_tell": 9}, "mean_difference": 1.71, "mean_absolute_difference_as_percent_of_the_mean_size": 9.4, "mean_absolute_difference_in_changes_between_members_as_percent_of_their_mean_size": 81.7}, "HSE06 against r²SCAN+rVV10": {"on_each_member's_sign": {"agree": 7, "disagree": 0}, "on_each_pair's_order": {"agree": 20, "disagree": 0, "too_close_to_tell": 1}, "mean_difference": -6.69, "mean_absolute_difference_as_percent_of_the_mean_size": 12.8, "mean_absolute_difference_in_changes_between_members_as_percent_of_their_mean_size": 39.1}, "r²SCAN against r²SCAN+rVV10": {"on_each_member's_sign": {"agree": 6, "disagree": 0}, "on_each_pair's_order": {"agree": 14, "disagree": 0, "too_close_to_tell": 1}, "mean_difference": -2.65, "mean_absolute_difference_as_percent_of_the_mean_size": 4.8, "mean_absolute_difference_in_changes_between_members_as_percent_of_their_mean_size": 41.0}}}, {"quantity": "the barrier to uniform reversal across the cation planes, in meV per formula unit", "methods_and_checks": ["DFT, from structures that the learned potential PET-MAD proposed. Each semilocal functional has its own relaxations, and any other method is a single point on those of r²SCAN+rVV10. A barrier is its top over the starting state, so it leaves out the larger climb from any lower structure on the way. Barriers have no measured values. The nearest checks against measurements follow, for r²SCAN+rVV10. The steepest slope of a uniform reversal's energy against its polarisation, on the route where it's least, against the coercive fields along c of (111) HfO2 films with Ce, Y or Zr: 7.7 times as large on 5 values (mark 50%). This missed our marks. Films switch by nuclei and moving walls."], "members": [{"member": "n = 0 (Hf16Zr16O64)", "r²SCAN+rVV10": 148.2, "r²SCAN": 161.8, "PBEsol": 152.4, "LDA": 148.3, "HSE06": 181.5}, {"member": "n = 1 (Zr16Hf15TiO64)", "r²SCAN+rVV10": 140.4, "r²SCAN": 153.8, "PBEsol": 144.1, "LDA": 140.2, "HSE06": 172.6}, {"member": "n = 2 (Hf15Zr15Ti2O64)", "r²SCAN+rVV10": 135.2, "r²SCAN": 148.5, "PBEsol": 137.8, "LDA": 133.8, "HSE06": 165.8}, {"member": "n = 3 (Zr15Hf14Ti3O64)", "r²SCAN+rVV10": 130.4, "r²SCAN": 145.8, "PBEsol": 132.0, "LDA": 127.0, "HSE06": 162.5}, {"member": "n = 4 (Hf14Zr14Ti4O64)", "r²SCAN+rVV10": 118.4, "r²SCAN": 131.9, "PBEsol": 119.4, "LDA": 115.9, "HSE06": 146.6}, {"member": "n = 6 (Hf13Zr13Ti6O64)", "r²SCAN+rVV10": 105.6, "r²SCAN": 121.8, "PBEsol": 105.3, "LDA": 100.8, "HSE06": 134.1}, {"member": "n = 8 (Hf12Zr12Ti8O64)", "note": "The polar phase isn't kept in r²SCAN.", "r²SCAN+rVV10": 104.4, "PBEsol": 104.7, "LDA": 101.4, "HSE06": 132.0}, {"member": "n = 12 (Ti12Hf10Zr10O64)", "note": "No value, as the polar phase relaxed to a structure nearer to the Pbcn phase."}], "agreement": {"margin": 2.0, "all methods": {"on_each_member's_sign": {"agree": 7, "disagree": 0}, "on_each_pair's_order": {"agree": 20, "disagree": 0, "too_close_to_tell": 1}}, "PBEsol against r²SCAN+rVV10": {"on_each_member's_sign": {"agree": 7, "disagree": 0}, "on_each_pair's_order": {"agree": 20, "disagree": 0, "too_close_to_tell": 1}, "mean_difference": 1.87, "mean_absolute_difference_as_percent_of_the_mean_size": 1.6, "mean_absolute_difference_in_changes_between_members_as_percent_of_their_mean_size": 10.1}, "LDA against r²SCAN+rVV10": {"on_each_member's_sign": {"agree": 7, "disagree": 0}, "on_each_pair's_order": {"agree": 20, "disagree": 0, "too_close_to_tell": 1}, "mean_difference": -2.17, "mean_absolute_difference_as_percent_of_the_mean_size": 1.7, "mean_absolute_difference_in_changes_between_members_as_percent_of_their_mean_size": 10.4}, "HSE06 against r²SCAN+rVV10": {"on_each_member's_sign": {"agree": 7, "disagree": 0}, "on_each_pair's_order": {"agree": 20, "disagree": 0, "too_close_to_tell": 1}, "mean_difference": 30.4, "mean_absolute_difference_as_percent_of_the_mean_size": 24.1, "mean_absolute_difference_in_changes_between_members_as_percent_of_their_mean_size": 13.2}, "r²SCAN against r²SCAN+rVV10": {"on_each_member's_sign": {"agree": 6, "disagree": 0}, "on_each_pair's_order": {"agree": 15, "disagree": 0}, "mean_difference": 14.2, "mean_absolute_difference_as_percent_of_the_mean_size": 11.0, "mean_absolute_difference_in_changes_between_members_as_percent_of_their_mean_size": 7.3}}}, {"quantity": "the barrier on the lowest free path found, in meV per formula unit", "methods_and_checks": ["DFT, from structures that the learned potential PET-MAD proposed. Each semilocal functional has its own relaxations, and any other method is a single point on those of r²SCAN+rVV10. A barrier is its top over the starting state, so it leaves out the larger climb from any lower structure on the way. On a free path the rows of atoms needn't reverse in step, so its barrier depends on the cell's size. The main method is r²SCAN+rVV10. The other methods have only the saddle that is highest in the main one. Barriers have no measured values. The nearest checks against measurements follow, for r²SCAN+rVV10. The steepest slope of a uniform reversal's energy against its polarisation, on the route where it's least, against the coercive fields along c of (111) HfO2 films with Ce, Y or Zr: 7.7 times as large on 5 values (mark 50%). This missed our marks. Films switch by nuclei and moving walls."], "members": [{"member": "n = 0 (Hf16Zr16O64)", "r²SCAN+rVV10": 56.8, "r²SCAN": 61.4, "PBEsol": 56.3, "LDA": 55.9}, {"member": "n = 1 (Zr16Hf15TiO64)", "note": "Its rows are in step at its top.", "r²SCAN+rVV10": 53.7, "r²SCAN": 51.9, "PBEsol": 51.9, "LDA": 50.6}, {"member": "n = 2 (Hf15Zr15Ti2O64)", "r²SCAN+rVV10": 51.5, "r²SCAN": 48.6, "PBEsol": 50.1, "LDA": 50.6}, {"member": "n = 3 (Zr15Hf14Ti3O64)", "note": "Its own record lists a doubt. The free path's top lies at 1.23 eV a cell in PET-MAD and 1.04 in r²SCAN+rVV10, where an atom has moved 0.60 Å from the path. So the search is a poor guide here, and it wasn't tested that this saddle still joins the two states.", "r²SCAN": 29.4, "PBEsol": 32.8, "LDA": 35.0, "HSE06": 25.7}, {"member": "n = 4 (Hf14Zr14Ti4O64)", "note": "Its own record lists a doubt. On the free path HSE06 has only a point at the r²SCAN+rVV10 top, and is much lower there. Its own top may lie elsewhere on that path and be higher. The free path's top lies at 0.78 eV a cell in PET-MAD and 1.01 in r²SCAN+rVV10, where an atom has moved 0.61 Å from the path. So the search is a poor guide here, and it wasn't tested that this saddle still joins the two states.", "r²SCAN": 23.6, "LDA": 38.3}, {"member": "n = 6 (Hf13Zr13Ti6O64)", "note": "Its own record lists a doubt. On the free path HSE06 has only a point at the r²SCAN+rVV10 top, and is much lower there. Its own top may lie elsewhere on that path and be higher.", "r²SCAN+rVV10": 25.8, "PBEsol": 25.2, "LDA": 32.4, "HSE06": 13.9}, {"member": "n = 8 (Hf12Zr12Ti8O64)", "note": "The polar phase isn't kept in r²SCAN. Its own record lists a doubt. In LDA no saddle was found near the free path's top, so it has no value there. The structure found as the free path's top lies no higher than an end of its path in HSE06 (-32.1 meV per formula unit), so it's no top there, and isn't given as a barrier. The free path's top lies at -0.34 eV a cell in PET-MAD and 0.31 in r²SCAN+rVV10, where an atom has moved 0.05 Å from the path. So the search is a poor guide here, and it wasn't tested that this saddle still joins the two states.", "r²SCAN+rVV10": 9.4, "PBEsol": 15.3}, {"member": "n = 12 (Ti12Hf10Zr10O64)", "note": "No value, as the polar phase relaxed to a structure nearer to the Pbcn phase."}]}, {"quantity": "the polarisation that reverses by the tetragonal structure, in μC/cm²", "methods_and_checks": ["DFT, from structures that the learned potential PET-MAD proposed. Each semilocal functional has its own relaxations, and any other method is a single point on those of r²SCAN+rVV10. The nearest checks against measurements follow, for r²SCAN+rVV10. The polarisation by the tetragonal route, against spontaneous ones inferred from Y-doped HfO2 films: 12% off on 3 values (mark 20%). This met our marks. That polarisation, against √3 times the remanent one of (111) HfO2 films with Ce, Y or Zr: 2.1 times as large on 5 values (mark 20%); the changes are 46% off; 2 of 2 go the right way. This missed our marks. A remanent value counts only the part of a film that is polar and switches."], "members": [{"member": "n = 0 (Hf16Zr16O64)", "r²SCAN+rVV10": 53.8, "r²SCAN": 52.0, "PBEsol": 54.5, "LDA": 56.7}, {"member": "n = 1 (Zr16Hf15TiO64)", "r²SCAN+rVV10": 53.7, "r²SCAN": 51.3, "PBEsol": 54.4, "LDA": 57.0}, {"member": "n = 2 (Hf15Zr15Ti2O64)", "r²SCAN+rVV10": 53.7, "r²SCAN": 50.7, "PBEsol": 54.4, "LDA": 57.2}, {"member": "n = 3 (Zr15Hf14Ti3O64)", "r²SCAN": 47.8, "PBEsol": 52.6, "LDA": 56.9}, {"member": "n = 4 (Hf14Zr14Ti4O64)", "r²SCAN+rVV10": 53.6, "r²SCAN": 49.4, "PBEsol": 54.5, "LDA": 58.2}, {"member": "n = 6 (Hf13Zr13Ti6O64)", "r²SCAN+rVV10": 51.5, "r²SCAN": 44.3, "PBEsol": 53.2, "LDA": 58.3}, {"member": "n = 8 (Hf12Zr12Ti8O64)", "note": "The polar phase isn't kept in r²SCAN.", "r²SCAN+rVV10": 45.4, "PBEsol": 48.7, "LDA": 58.7}, {"member": "n = 12 (Ti12Hf10Zr10O64)", "note": "No value, as the polar phase relaxed to a structure nearer to the Pbcn phase."}]}, {"quantity": "the polarisation that reverses across the cation planes, in μC/cm²", "methods_and_checks": ["DFT, from structures that the learned potential PET-MAD proposed. Each semilocal functional has its own relaxations, and any other method is a single point on those of r²SCAN+rVV10. The nearest checks against measurements follow, for r²SCAN+rVV10. The polarisation by the tetragonal route, against spontaneous ones inferred from Y-doped HfO2 films: 12% off on 3 values (mark 20%). This met our marks. That polarisation, against √3 times the remanent one of (111) HfO2 films with Ce, Y or Zr: 2.1 times as large on 5 values (mark 20%); the changes are 46% off; 2 of 2 go the right way. This missed our marks. A remanent value counts only the part of a film that is polar and switches."], "members": [{"member": "n = 0 (Hf16Zr16O64)", "r²SCAN+rVV10": 67.3, "r²SCAN": 68.5, "PBEsol": 67.0, "LDA": 66.7}, {"member": "n = 1 (Zr16Hf15TiO64)", "r²SCAN+rVV10": 67.7, "r²SCAN": 69.4, "PBEsol": 67.3, "LDA": 66.8}, {"member": "n = 2 (Hf15Zr15Ti2O64)", "r²SCAN+rVV10": 68.4, "r²SCAN": 70.5, "PBEsol": 67.9, "LDA": 67.0}, {"member": "n = 3 (Zr15Hf14Ti3O64)", "r²SCAN+rVV10": 71.3, "r²SCAN": 74.9, "PBEsol": 70.7, "LDA": 68.1}, {"member": "n = 4 (Hf14Zr14Ti4O64)", "r²SCAN+rVV10": 69.6, "r²SCAN": 73.4, "PBEsol": 69.0, "LDA": 67.3}, {"member": "n = 6 (Hf13Zr13Ti6O64)", "r²SCAN+rVV10": 71.5, "r²SCAN": 77.1, "PBEsol": 70.2, "LDA": 67.6}, {"member": "n = 8 (Hf12Zr12Ti8O64)", "note": "The polar phase isn't kept in r²SCAN.", "r²SCAN+rVV10": 72.3, "PBEsol": 70.8, "LDA": 67.7}, {"member": "n = 12 (Ti12Hf10Zr10O64)", "note": "No value, as the polar phase relaxed to a structure nearer to the Pbcn phase."}], "agreement": {"margin": 0.3, "all methods": {"on_each_member's_sign": {"agree": 7, "disagree": 0}, "on_each_pair's_order": {"agree": 13, "disagree": 2, "too_close_to_tell": 6}}, "PBEsol against r²SCAN+rVV10": {"on_each_member's_sign": {"agree": 7, "disagree": 0}, "on_each_pair's_order": {"agree": 18, "disagree": 0, "too_close_to_tell": 3}, "mean_difference": -0.743, "mean_absolute_difference_as_percent_of_the_mean_size": 1.1, "mean_absolute_difference_in_changes_between_members_as_percent_of_their_mean_size": 21.6}, "LDA against r²SCAN+rVV10": {"on_each_member's_sign": {"agree": 7, "disagree": 0}, "on_each_pair's_order": {"agree": 13, "disagree": 1, "too_close_to_tell": 7}, "mean_difference": -2.41, "mean_absolute_difference_as_percent_of_the_mean_size": 3.5, "mean_absolute_difference_in_changes_between_members_as_percent_of_their_mean_size": 77.6}, "r²SCAN against r²SCAN+rVV10": {"on_each_member's_sign": {"agree": 6, "disagree": 0}, "on_each_pair's_order": {"agree": 14, "disagree": 0, "too_close_to_tell": 1}, "mean_difference": 3.0, "mean_absolute_difference_as_percent_of_the_mean_size": 4.3, "mean_absolute_difference_in_changes_between_members_as_percent_of_their_mean_size": 90.3}}}]}